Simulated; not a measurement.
{"formula": "CsNaRuCl6", "space_group": "C2", "property": "effective masses", "method": {"name": "r²SCAN+rVV10 without spin–orbit coupling or phonons, as the bare bands' conductivity masses, averaged over each edge's carriers at 300 K", "program": "The DFT code and BoltzTraP2 26.3.1"}, "notes": ["A carrier's mass is the harmonic mean over directions.", "The distance to the next band is the least at one k-point, among the states within 0.1 eV of the edge.", "The moments are held in their order, which a real crystal may have lost at 300 K. Another order, even of nearly the same energy, can halve or double a heavy mass.", "Values are capped at 50 mₑ. A heavier mass is only rough, and the interpolation's noise can make it far too light.", "The remaining notes are on the crystal's structure and ground state.", "Without a U, the gap in r²SCAN+rVV10 of a compound with moments on an open d shell can be several times too narrow.", "r²SCAN+rVV10 can choose the wrong magnetic order, or give one to a crystal that really has none."], "caution": "Some of these results are doubtful; see the notes after them.", "values": {"electron_mass_mₑ": 34, "electron_masses_by_direction_mₑ": {"at 19° from the normal to the bc plane": 15, "at 19° from c": "over 50", "along b": "over 50"}, "electron_density_of_states_mass_mₑ": 18, "effective_density_of_conduction_states_at_300_K_per_cm3": 1.9e+21, "distance_to_the_next_conduction_band_of_its_spin_eV": 0.0, "hole_mass_mₑ": 9.1, "hole_masses_by_direction_mₑ": {"along a": 3.5, "normal to the ab plane": 22, "along b": "over 50"}, "hole_density_of_states_mass_mₑ": 7.9, "effective_density_of_valence_states_at_300_K_per_cm3": 5.6e+20, "distance_to_the_next_valence_band_of_its_spin_eV": 0.56}, "structure": {"cell": {"a": 6.935, "b": 11.113, "c": 7.461, "beta": 92.14}, "sites": [["Cs", "2a", 0, 0, 0], ["Na", "2b", 0, 0.6847, 0.5], ["Ru", "2b", 0, 0.3326, 0.5], ["Cl", "4c", 0.1499, 0.4833, 0.6718], ["Cl", "4c", 0.1609, 0.1884, 0.6758], ["Cl", "4c", 0.2458, 0.8269, 0.7007]], "relaxed_in": "r²SCAN+rVV10", "starting_structure": "a calculated one from the Alexandria database"}, "ground_state": {"method": "r²SCAN+rVV10", "program": "dft", "energy_above_hull_meV_per_atom": 82, "magnetic_order": "antiferromagnetic"}, "notes_on_the_results": {"notes": ["Electrons: 15.2 mₑ at 19° from the normal to the bc plane, 56 at 19° from c and 230 along b, with a harmonic mean of 34.2. Their density-of-states mass, with all bands and valleys, is 17.8 mₑ. At the edge's own wavevector, the next band of its spin lies 0.03 eV higher. Among the states within 0.1 eV of the edge, that vertical distance falls to zero.", "Holes: 3.52 mₑ along a, 22.1 normal to the ab plane and 17000 along b, with a harmonic mean of 9.11. Their density-of-states mass, with all bands and valleys, is 7.93 mₑ. At the edge's own wavevector, the next band of its spin lies 0.56 eV lower. Among the states within 0.1 eV of the edge, that vertical distance is no smaller.", "The gap of these bands, 0.51 eV, is well under HSE06's, 1.89, so their edges may be other states than the real ones, or have other shapes.", "The magnetic cell is twice as large as the crystal's primitive cell. That folds the bands, so the next band can be the same one, brought from another wavevector.", "The remaining notes are on the crystal's structure and ground state.", "The crystal's relaxation began in space group P312 with 9 atoms in the primitive cell, and didn't keep that symmetry.", "The ground state leaves out spin–orbit coupling, which is strong on Ru, and can change or remove the moments, and with them the order and any gap."], "on_the_method": {"known_error": "We have no test on magnets or on bands as narrow as its electrons' and holes', whose masses depend strongly on the functional, and whose real carriers often hop as small polarons."}}, "run_times": {"this_property": ["r²SCAN+rVV10 single point with band energies, 4 runs (18 atoms, 72 k-points, spin-polarised): from 59 s (bands at 32 k-points) to 7.3 min (bands at 320 k-points) on 16 vCPUs, summing to 14 min.", "BoltzTraP2, band interpolation and Boltzmann transport (18 atoms, 6 bands, 188 irreducible k-points): 2 s on 4 vCPUs (AMD EPYC).", "Together these used 3.6 vCPU-hours."]}}